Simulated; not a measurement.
{"formula": "NaMgSb", "space_group": "P4/nmm", "property": "lattice thermal conductivity", "of": {"temperature_K": 600}, "method": {"name": "the phonons' Boltzmann equation with three-phonon, four-phonon and isotope scattering, and wave-like tunnelling between branches, on forces from r²SCAN+rVV10", "program": "The DFT code, phono3py 4.13 and FourPhonon 1.3, with our own scripts for the force constants", "known_error": "In our tests near 300 K, some in PBEsol, crystals that were too anharmonic for this method or had imaginary modes came out at 0.3 to 4 times the measured value."}, "notes": ["Wavevectors q are in the reciprocal axes of the conventional cell.", "The values leave out spin–orbit coupling.", "The remaining notes are on the crystal's structure and ground state.", "The gap in r²SCAN+rVV10 is typically 20 to 30% too narrow, by our tests.", "With spin–orbit coupling a gap in r²SCAN+rVV10 is usually too narrow, so it needn't be nearer the real one than the gap without."], "caution": "Some of these results are doubtful; see the notes after them.", "structure": {"origin_choice": 2, "cell": {"a": 4.624, "c": 7.598}, "sites": [["Na", "2c", 0.25, 0.25, 0.3586], ["Mg", "2a", 0.75, 0.25, 0], ["Sb", "2c", 0.25, 0.25, 0.7736]], "relaxed_in": "r²SCAN+rVV10", "starting_structure": "a measured one from the Crystallography Open Database"}, "values": {"conductivity_W_per_m_K": null}, "ground_state": {"method": "r²SCAN+rVV10", "program": "dft", "energy_above_hull_meV_per_atom": 0, "magnetic_order": "none"}, "notes_on_the_results": {"notes": ["The conductivity isn't settled, since at 600 K the calculated widths of its phonons are on average 9.8% of their frequencies, and we trust this perturbation theory only up to 8%. Without four-phonon scattering, whose calculated rates are unsure once they are so high, the mean width would be 3.1%. The fitted force constants give no imaginary phonon.", "The solution itself came to 1.28 W/(m K), as a mean over directions. That and the figures below may be far off, and count as no values. In our tests, crystals that were too anharmonic mostly came out at 0.4 to 0.9 times their measured conductivities, but CuI at 4 times. The force constants were fitted to the forces in 108 randomly displaced supercells, with Born charges found by perturbation theory with r²SCAN.", "By direction, the solution came to 1.50 W/(m K) in the plane of a and b, and 0.85 along c.", "The heat capacity is 1.51 MJ/(m³ K). In displacements as large as classical thermal motion's, the cubic forces are 29% of the harmonic ones. The strongest bonds set that figure, which says little of a loosely held atom. Over all the modes, most of which carry little heat, the phonons' widths are on average 9.8% of their frequencies, and would be 3.1% without four-phonon scattering. Four-phonon collisions make 25% of the scattering of those that carry the heat.", "Half of the heat is carried by phonons below 45 cm⁻¹, and nine tenths below 232, in a spectrum that reaches 301 and whose widest gap runs from 125 to 149. Half is carried by free paths of over 9.1 nm, in modes that hold 1.5% of the heat capacity. Half is carried by phonons that are faster than 2.2 km/s, and half by those that live longer than 4.1 ps. These medians follow whichever modes still carry the heat, so more scattering can raise them.", "By frequency, in steps of 50 cm⁻¹ from zero, the shares of the heat are 56, 25, 1, 2, 10 and 6%. By branch, counted from the lowest at each wavevector, the first 6 carry 17, 33, 28, 2, 1 and 1%, and the other 12 together 19%.", "These are the 8 modes with the largest shares of the heat on this mesh of 2,025 wavevectors, each with its number of equivalent wavevectors, its frequency, speed and lifetime, and their joint share: branch 3 at q = (0, 0, 1/9), ×2, 19 cm⁻¹, 3.8 km/s, 78 ps, 4.6%; branch 2 at q = (1/15, 0, 1/9), ×8, 17 cm⁻¹, 2.5 km/s, 50 ps, 4.2%; branch 3 at q = (1/15, 0, 0), ×4, 21 cm⁻¹, 4.3 km/s, 25 ps, 3.7%; branch 2 at q = (1/15, 1/15, 0), ×4, 20 cm⁻¹, 2.9 km/s, 59 ps, 3.3%; branch 3 at q = (1/15, 0, 1/9), ×8, 26 cm⁻¹, 3.8 km/s, 12 ps, 2.4%; branch 2 at q = (1/15, 1/15, 1/9), ×8, 23 cm⁻¹, 2.7 km/s, 26 ps, 2.4%; branch 3 at q = (2/15, 1/15, 1/9), ×16, 45 cm⁻¹, 3.6 km/s, 4.8 ps, 1.2%; branch 2 at q = (1/15, 0, 0), ×4, 10 cm⁻¹, 2.1 km/s, 35 ps, 1.2%. The modes nearest Γ also stand for the longer waves that the mesh misses, so their shares, and those of the lowest frequencies, depend on the mesh. The four-phonon rates are sampled at random, so the lifetime and share of a mode that is scattered mostly that way can be far off.", "It would be 47% higher without four-phonon scattering, 1% higher with one isotope of each element, and 1% lower by relaxation times, which treat every collision as resisting the flow. Tunnelling between modes gives 9% of it, or 0.11 W/(m K), which is left out of the shares of the heat above. Our own correction for the longest sound waves, which phono3py's mesh samples poorly, gives 9% of the conductivity. In grains of 100 nm, whose walls scatter every phonon, it is 1.04 W/(m K), or 81% as much. That includes 0.11 W/(m K) of tunnelling, which was calculated again with the walls' scattering added to the modes' widths. Of the heat in those grains, tunnelling aside, half is carried below 53 cm⁻¹ and nine tenths below 237, and the lowest three branches carry 72%. With tunnelling, the conductivity within such a grain is 1.27 W/(m K) along a, 1.27 along b and 0.58 along c. Tunnelling isn't calculated again for the mean values without four-phonon scattering and with one isotope of each element, but is held at 0.11 W/(m K).", "By the fitted force constants, the lowest optical mode at Γ is 82 cm⁻¹, moving the atoms mostly perpendicular to c, with 79% of its kinetic energy on Sb and 19% on Na; and the lowest mode of the waves that double the cell, at Z, is 30 cm⁻¹, moving the atoms mostly perpendicular to c, with 79% of its kinetic energy on Sb and 16% on Mg. Under 40 cm⁻¹ the fit can be off by tens of cm⁻¹, and can hide a weak instability. A mode can be low because its atoms are heavy, so these shares needn't show which atom is held most loosely.", "At 600 K its phonons are strongly damped. Heat then also shifts their frequencies, which is left out, and can change the value by a third or more.", "A separate calculation of its harmonic spectrum, by frozen waves, found no imaginary mode at its own wavevectors."]}, "run_times": {"this_property": ["Drawing of randomly displaced supercells: 1 s on 4 vCPUs (Intel Xeon).", "r²SCAN+rVV10 single point, 76 runs: from 5 s (30 atoms, 2×2×2 k-mesh) to 20 s (30 atoms, 3×3×3 k-mesh) on 16 vCPUs (AMD EPYC), summing to 9.9 min.", "r²SCAN+rVV10 single point, 36 runs: from 10 s (18 atoms, 12 k-points) to 17 s (24 atoms, 2×2×2 k-mesh) on 4 vCPUs (AMD EPYC), summing to 7.9 min.", "r²SCAN DFPT permittivity and Born charges with their ground state (6 atoms, 96 k-points, 486-point k-mesh for the density and further k-points of its own for the field's response): 71 s on 4 vCPUs (AMD EPYC).", "phono3py and FourPhonon, phonon Boltzmann transport with three-phonon scattering and randomly sampled four-phonon processes, after a fit of force constants to given forces (6 atoms, 2,025 three-phonon q-points): 4.3 min on 16 vCPUs (AMD EPYC).", "Together these used 4.4 vCPU-hours."]}}